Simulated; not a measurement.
{"formula": "Cs2RbTlF6", "space_group": "Fm-3m", "property": "refractive index and optical absorption", "method": {"name": "r²SCAN by independent particles, moved to HSE06's gap, without excitons, local fields, phonons or spin–orbit coupling", "program": "dft", "known_error": "In our tests on 54 crystals with direct gaps over 1.2 eV, it missed the refractive index measured below the gap by 3% on average, while Abbe numbers were about a quarter too high, and absorption near the edge was often only half the measured."}, "notes": ["If p, d or f levels of Tl form a band edge, spin–orbit coupling mixes them, which can brighten a weak or forbidden transition, though not one that parity forbids.", "The onsets rest on HSE06's gap, which is too narrow in such halides, and leave out excitons, which lower a real edge and so take back part of that error. In our tests on five, that gap lay from 1.5 eV under the measured edge of absorption to 0.3 above it.", "Coordinates of k are in the reciprocal axes of the conventional cell.", "The remaining notes are on the crystal's structure and ground state.", "The gap of a halide in r²SCAN is typically 25 to 35% too narrow, by our tests."], "structure": {"cell": {"a": 9.606}, "sites": [["Cs", "8c", 0.25, 0.25, 0.25], ["Rb", "4a", 0, 0, 0], ["Tl", "4b", 0.5, 0.5, 0.5], ["F", "24e", 0.2746, 0, 0]], "relaxed_in": "r²SCAN", "starting_structure": "a calculated one from the Materials Project"}, "values": {"refractive_index_at_long_wavelengths": 1.51, "electronic_permittivity": 2.27, "refractive_index_at_589_nm": 1.52, "abbe_number": 62, "onset_of_direct_absorption_at_1_per_μm_eV": 6.14, "onset_above_band_gap_eV": 0.39, "onset_of_direct_absorption_at_10_per_μm_eV": 6.94, "direct_absorption_at_589_nm_per_μm": 0, "efficiency_of_an_ideal_solar_cell_0.5_μm_thick_by_direct_absorption_percent": 0.0}, "ground_state": {"method": "r²SCAN", "program": "dft", "energy_above_hull_meV_per_atom": 7, "magnetic_order": "none"}, "notes_on_the_results": {"notes": ["Every transition is moved up by 1.27 eV, which makes the least direct gap 6.11 eV, as in HSE06. The band gap in HSE06 is 5.75 eV, and without phonons nothing is absorbed between the two.", "The transition across r²SCAN's least direct gap, at a point near k = (0.15, 0, 0), is weak: its Kane energy 2|p|²/m is 0.07 eV, as a mean over polarisations. The first transition at that point whose mean Kane energy is 1 eV or more lies 0.62 eV higher.", "Up to 13 eV, the mean ε₂, smoothed by 0.1 eV, has 5 peaks, of which the lowest in energy and the most prominent are 2.6 at 7.3 eV, 2.2 at 8.4 eV, 1.8 at 11.2 eV and 1.2 at 12.3 eV.", "The remaining notes are on the crystal's structure and ground state.", "The crystal lies 7 meV per atom above another structure of this formula, one from OQMD in space group P2_1/c."]}, "run_times": {"this_property": ["HSE06 single point with band energies (10 atoms, 3×3×3 k-mesh, bands at 4 k-points): 10 s on 16 vCPUs (AMD EPYC).", "r²SCAN single point with independent-particle optics (10 atoms, 4×4×4 k-mesh, 83 bands, k·p interpolation between the k-points): 18 s on 4 vCPUs (AMD EPYC).", "r²SCAN single point with independent-particle optics (10 atoms, 4×4×4 k-mesh, 1 k-point for the optics, 25 empty bands): 6 s on 4 vCPUs (AMD EPYC).", "Together these used 4.3 vCPU-minutes."]}}